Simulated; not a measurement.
{"formula": "SrAl4S7", "space_group": "Pmn2_1", "property": "effective masses", "method": {"name": "r²SCAN without spin–orbit coupling or phonons, as the bare bands' conductivity masses, averaged over each edge's carriers at 300 K", "program": "The DFT code and BoltzTraP2 26.3.1", "known_error": "We have no test on bands as narrow as its holes', whose masses depend strongly on the functional, and whose real carriers often hop as small polarons, while in our tests the electrons' masses of 12 semiconductors were 8% off HSE06's."}, "notes": ["A carrier's mass is the harmonic mean over directions.", "The distance to the next band is the least at one k-point, among the states within 0.1 eV of the edge.", "Spin–orbit coupling splits a degenerate valence top, and can make the holes' density-of-states mass lighter.", "Coordinates of k are in the reciprocal axes of the conventional cell.", "The remaining notes are on the crystal's structure and ground state.", "The gap in r²SCAN is typically 20 to 30% too narrow, by our tests."], "structure": {"cell": {"a": 14.989, "b": 6.253, "c": 5.93}, "sites": [["Sr", "2a", 0, 0.1087, 0], ["Al", "4b", 0.1196, 0.662, 0.3215], ["Al", "4b", 0.248, 0.1774, 0.3348], ["S", "2a", 0, 0.8427, 0.4415], ["S", "4b", 0.1164, 0.3177, 0.4188], ["S", "4b", 0.1196, 0.7047, 0.9458], ["S", "4b", 0.248, 0.826, 0.4465]], "relaxed_in": "r²SCAN", "starting_structure": "a calculated one from the Alexandria database"}, "values": {"electron_mass_mₑ": 0.6, "electron_masses_by_direction_mₑ": {"along a": 0.3, "along c": 0.92, "along b": 1.7}, "electron_density_of_states_mass_mₑ": 0.77, "effective_density_of_conduction_states_at_300_K_per_cm3": 1.7e+19, "conduction_bottom_at": "Γ", "distance_to_the_next_conduction_band_eV": 0.33, "hole_mass_mₑ": 3.9, "hole_masses_by_direction_mₑ": {"along c": 2.4, "along b": 4.2, "along a": 9.5}, "hole_density_of_states_mass_mₑ": 6.8, "effective_density_of_valence_states_at_300_K_per_cm3": 4.4e+20, "valence_top_at": "zone-boundary point k = (0.5, 0, 0.5)", "distance_to_the_next_valence_band_eV": 0.0}, "ground_state": {"method": "r²SCAN", "program": "dft", "energy_above_hull_meV_per_atom": 42, "magnetic_order": "none"}, "notes_on_the_results": {"notes": ["Two bands meet at the valence top."]}, "run_times": {"this_property": ["r²SCAN single point with band energies, 6 runs (24 atoms, 18 k-points): from 15 s (bands at 27 k-points) to 1.9 min (bands at 320 k-points) on 16 vCPUs (AMD EPYC), summing to 6.0 min.", "r²SCAN single point with band energies (24 atoms, 18 k-points, bands at 1 k-point): 17 s on 4 vCPUs (AMD EPYC).", "BoltzTraP2, band interpolation and Boltzmann transport (24 atoms, 9 bands, 616 irreducible k-points): 9 s on 4 vCPUs (Intel Xeon).", "Together these used 98 vCPU-minutes."]}}